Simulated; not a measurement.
{"series": "A molecule parts over two of the surface's atoms (the proton's relay: none; the surface: Ir(111), with a quarter layer of O in fcc hollows (2×2); the atoms to which its halves are drawn: Ir and O)", "what_changes": "the etchant", "about": "These values are gathered from the members' own records, and the series may have further members that aren't given here. A pair of members is compared in the methods that have both. The methods disagree on it if two put it in opposite orders, each by more than any stated margin, and it's otherwise too close to tell if one is within that margin. Signs are counted likewise. A percentage is null where the mean size is within the margin. Agreement between methods doesn't show that they're right.", "quantities": [{"quantity": "the largest rise on the whole way from the reactants to the products, any desorption included, in eV", "methods_and_checks": ["Plane-wave PAW DFT on slabs in the DFT code, with no zero-point terms. A learned potential proposed the structures, r²SCAN+rVV10 converged them, and any other method is a single point on those. This sort of step hasn't been checked against measurements. Where 17 saddles from the same search were set against experiments, mostly for small molecules on silicon and metals, r²SCAN+rVV10's energy from the gas was off by 0.38 eV on average (70% of their mean size), and too low in 16. In a related check of 14 measured bonds of H, O, Cl and I atoms to metals, r²SCAN+rVV10 overbound by a mean 12% (28% in the four with a halogen), where RPBE erred by 5%. RPBE has no dispersion term, so can put a state that dispersion binds, as it does a large adsorbed molecule, far too high. The methods' agreement is therefore also counted without it."], "members": [{"member": "HBr", "note": "No saddle was found.", "r²SCAN+rVV10": 0.0}, {"member": "HCl", "note": "No saddle was found.", "r²SCAN+rVV10": 0.0}, {"member": "HF", "r²SCAN+rVV10": 0.21, "rev-vdW-DF2": 0.18, "RPBE": 0.31}]}, {"quantity": "the adsorption energy, in eV", "methods_and_checks": ["Plane-wave PAW DFT on slabs in the DFT code, with no zero-point terms. A learned potential proposed the structures, r²SCAN+rVV10 converged them, and any other method is a single point on those. This sort of step hasn't been checked against measurements. Where 17 saddles from the same search were set against experiments, mostly for small molecules on silicon and metals, r²SCAN+rVV10's energy from the gas was off by 0.38 eV on average (70% of their mean size), and too low in 16. In a related check of 14 measured bonds of H, O, Cl and I atoms to metals, r²SCAN+rVV10 overbound by a mean 12% (28% in the four with a halogen), where RPBE erred by 5%. RPBE has no dispersion term, so can put a state that dispersion binds, as it does a large adsorbed molecule, far too high. The methods' agreement is therefore also counted without it."], "members": [{"member": "HBr", "r²SCAN+rVV10": -0.76, "rev-vdW-DF2": -0.63, "RPBE": 0.01}, {"member": "HCl", "r²SCAN+rVV10": -0.63, "rev-vdW-DF2": -0.5, "RPBE": 0.09}, {"member": "HF", "r²SCAN+rVV10": -0.39, "rev-vdW-DF2": -0.26, "RPBE": 0.06}], "agreement": {"margin": 0.03, "all methods but RPBE": {"on_each_member's_sign": {"agree": 3, "disagree": 0}, "on_each_pair's_order": {"agree": 3, "disagree": 0}}, "all methods": {"on_each_member's_sign": {"agree": 0, "disagree": 2, "too_close_to_tell": 1}, "on_each_pair's_order": {"agree": 2, "disagree": 0, "too_close_to_tell": 1}}, "rev-vdW-DF2 against r²SCAN+rVV10": {"on_each_member's_sign": {"agree": 3, "disagree": 0}, "on_each_pair's_order": {"agree": 3, "disagree": 0}, "mean_difference": 0.13, "mean_absolute_difference_as_percent_of_the_mean_size": 21.9, "mean_absolute_difference_in_changes_between_members_as_percent_of_their_mean_size": 0.0}, "RPBE against r²SCAN+rVV10": {"on_each_member's_sign": {"agree": 0, "disagree": 2, "too_close_to_tell": 1}, "on_each_pair's_order": {"agree": 2, "disagree": 0, "too_close_to_tell": 1}, "mean_difference": 0.647, "mean_absolute_difference_as_percent_of_the_mean_size": 109.0, "mean_absolute_difference_in_changes_between_members_as_percent_of_their_mean_size": 86.5}}}, {"quantity": "the reaction energy, in eV", "methods_and_checks": ["Plane-wave PAW DFT on slabs in the DFT code, with no zero-point terms. A learned potential proposed the structures, r²SCAN+rVV10 converged them, and any other method is a single point on those. This sort of step hasn't been checked against measurements. Where 17 saddles from the same search were set against experiments, mostly for small molecules on silicon and metals, r²SCAN+rVV10's energy from the gas was off by 0.38 eV on average (70% of their mean size), and too low in 16. In a related check of 14 measured bonds of H, O, Cl and I atoms to metals, r²SCAN+rVV10 overbound by a mean 12% (28% in the four with a halogen), where RPBE erred by 5%. RPBE has no dispersion term, so can put a state that dispersion binds, as it does a large adsorbed molecule, far too high. The methods' agreement is therefore also counted without it."], "members": [{"member": "HBr", "note": "Its path ends as Br (on 1 Ir) + H (on 1 O).", "r²SCAN+rVV10": -1.45, "rev-vdW-DF2": -1.29, "RPBE": -0.69}, {"member": "HCl", "note": "Its path ends as Cl (on 1 Ir) + H (on 1 O).", "r²SCAN+rVV10": -1.18, "rev-vdW-DF2": -1.04, "RPBE": -0.48}, {"member": "HF", "note": "Its path ends as F (on 1 Ir) + H (on 1 O).", "rev-vdW-DF2": -0.39, "RPBE": -0.02}]}]}